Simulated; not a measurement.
{"formula": "CoPtO4", "space_group": "P2_1/c", "property": "magnetic moments under pressure", "method": {"name": "r²SCAN+U (U = 2.3 eV on Co), from cells of slightly less and more volume with the shape and atoms relaxed, at 0 K", "program": "dft", "known_error": "In our tests of r²SCAN on three strongly magnetic metals, the net moment's fall with pressure was within 12% of the measured one in two of them, but three times too small in YFe₂, and in 29 crystals whose d ln m/d ln V was 1 or more, another meta-GGA found no magnetic order in half, and typically differed by a factor of two in the rest."}, "notes": ["The values leave out spin–orbit coupling.", "The remaining notes are on the crystal's structure and ground state.", "r²SCAN+U can choose the wrong magnetic order, or give one to a crystal that really has none."], "caution": "The crystal's structure or ground state is in some doubt; see the notes after the results.", "structure": {"cell": {"a": 5.396, "b": 4.345, "c": 5.415, "beta": 112.54}, "sites": [["Co", "2a", 0, 0, 0], ["Pt", "2d", 0.5, 0, 0.5], ["O", "4e", 0.1568, 0.222, 0.3274], ["O", "4e", 0.3259, 0.7133, 0.6569]], "relaxed_in": "r²SCAN+U (U = 2.3 eV on Co)", "starting_structure": "a calculated one from the Alexandria database"}, "values": {"log_moment_slope_with_log_volume": 3.5, "hydrostatic_bulk_modulus_GPa": 189}, "ground_state": {"method": "r²SCAN+U", "program": "dft", "energy_above_hull_meV_per_atom": 42, "magnetic_order": "ferromagnetic"}, "notes_on_the_results": {"notes": ["With 2% less and more volume (steps of 0.02 in ln V), and the shape and atoms relaxed, in the same magnetic order, the pressure changes by +4.02 and −3.54 GPa, which is a bulk modulus of 189 GPa. Each 1% of volume changes a by 0.18%, b by 0.63% and c by 0.16%, and the angles too.", "The integral of the spin density's size, which is 0.26 μB per atom, changes by −6.29% when squeezed and by +7.73% when stretched, so d ln m/d ln V is 3.50. The net moment doesn't change.", "The remaining notes are on the crystal's structure and ground state.", "Another structure of this formula, one from Alexandria in space group Fdd2, lies 8 meV per atom below the crystal.", "The crystal comes out as a metal with its U, which suits insulators: a U favours moments, and an order of charges or orbitals that would open a gap can be missed."]}, "run_times": {"this_property": ["r²SCAN+U relaxation in a fixed cell, 9 runs (12 atoms, 756 k-points, spin-polarised): from 40 s (1 step) to 3.1 min (4 steps) on 16 vCPUs, summing to 16 min."]}}